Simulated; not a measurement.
{"formula": "LaTaIr2Al", "space_group": "I-4m2", "property": "optical response and colour of a metal", "method": {"name": "r²SCAN", "program": "dft", "known_error": "In our tests on 21 metals, its reflectance near 633 nm missed the measured one by 4 percentage points in the median, but by 19 to 28 in copper, TiN and AuAl₂, and in an earlier test by 38 in VN."}, "notes": ["The spectrum is that of independent particles, without local fields or spin–orbit coupling. The free electrons' damping isn't calculated, but taken as 0.1 eV. The transitions between bands are smeared by 0.1 eV, and their lifetimes, which would smooth peaks and dips, are left out.", "A reflectance is a flat surface's at normal incidence, and the colour is that of its mirror reflection in daylight. They and ε are means over polarisations. The film is free-standing and has that mean ε, and the sunlight is AM1.5G. The sphere is far smaller than the wavelength, and a value for a range is a mean over photon energy. The dip is the lowest clear local minimum from 390 to 750 nm, and its place is only rough.", "r²SCAN misplaces the f levels of La, so the transitions from or to them are unreliable.", "The lowest plasmon is taken as the first energy at which ε₁ rises through zero with an ε₂ under 2, or under 5 if that zero is sharp. The strongest peak of energy loss can lie far higher. Over 8 eV ε₁ often grazes zero, so the plasmon can be many eV wide, and another zero could have counted. Its energy hasn't been tested against measurement."], "caution": "The crystal's structure or ground state is in some doubt; see the notes after the results.", "values": {"unscreened_plasma_energy_of_free_electrons_eV": 3.44, "least_unscreened_plasma_energy_over_polarisations_eV": 2.57, "polarisation_of_plasmon_and_onset": "across c", "lowest_plasmon_eV": 15.11, "interband_onset_eV": null, "reflectance_percent": {"450 nm": 47, "550 nm": 44, "633 nm": 50, "650 nm": 51}, "permittivity_at_633_nm": {"ε1": 0.32, "ε2": 16}, "dip_in_reflectance": {"wavelength_nm": 570, "reflectance_percent": 43}, "interband_ε2": {"0.5 eV": 59, "0.75 eV": 53, "1 eV": 31, "1.25 eV": 21, "1.5 eV": 18, "2 eV": 15, "3 eV": 16, "5 eV": 13}, "colour_CIELAB": {"L*": 73, "a*": 4, "b*": -3, "C*": 5}, "sunlight_absorbed_by_an_opaque_piece_percent": 45, "daylight_through_a_10_nm_film_percent": 30, "width_of_hyperbolic_range_eV": 0.0, "absorption_of_a_small_sphere_in_water_um2_per_um3": {"400 to 700 nm": 14, "700 to 1350 nm": 6.1}, "mean_interband_ε2_from_800_to_2500_nm": 35}, "structure": {"cell": {"a": 4.198, "c": 11.322}, "sites": [["La", "2a", 0, 0, 0], ["Ta", "2c", 0, 0.5, 0.25], ["Ir", "4e", 0, 0, 0.3828], ["Al", "2d", 0, 0.5, 0.75]], "relaxed_in": "r²SCAN", "starting_structure": "a calculated one from the Alexandria database"}, "ground_state": {"method": "r²SCAN", "program": "dft", "energy_above_hull_meV_per_atom": 13, "magnetic_order": "none"}, "notes_on_the_results": {"notes": ["The free electrons' plasma energy is 3.44 eV (3.8 across c and 2.6 along c). The plasmon is given for light polarised across c, where the crystal conducts best. That polarisation's ε₁ first rises through zero at 1.53 eV, but with an ε₂ of 16 that is too damped to count as a plasmon. The lowest zero that is sharp, or has little loss, is the plasmon at 15.11 eV.", "Up to 8 eV, the mean ε₂ of the transitions between bands has local peaks of 17 at 2.7 eV and 12 at 4.9 eV. For light polarised across c, the ε₂ of the transitions between bands is already over 1 at 0.3 eV, the lowest energy that is looked at, so no onset is given. A clear window, in which it stays under 1 just above the plasmon, is looked for only where the plasmon lies under 5 eV.", "At 633 nm, by axis, ε is −0.82 + 15i across c and 2.6 + 18i along c.", "Between 0.5 and 5 eV, a small sphere of it in water absorbs with its most prominent peak at 4.40 eV, where its cross-section for each volume is 44 μm² per μm³ and ε is −0.90 + 9.0i for the polarisation that absorbs most. The sphere's plasmon needs ε₁ near −3.5 and a small ε₂.", "From 2.91 eV to 3.80 eV, ε₁ is negative for one polarisation and positive for another, and that is the widest of several such stretches. But to count as hyperbolic it has to be larger in size than ε₂ in both, and no such range is 0.05 eV wide. Within that stretch it comes nearest at 3.61 eV, where ε is 2.6 + 14i across c and −2.6 + 14i along c.", "The remaining notes are on the crystal's structure and ground state.", "Spin–orbit coupling takes the ground state's density of states at the Fermi level from 1.20 to 0.93 per eV per atom. So large a change may come from a sharp peak, and is then unreliable."]}, "run_times": {"this_property": ["r²SCAN single point with independent-particle optics (5 atoms, 576 k-points, 89 bands, k·p interpolation between the k-points): 49 s on 4 vCPUs (AMD EPYC)."]}}